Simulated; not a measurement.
{"formula": "Ag3BO3", "space_group": "R-3c", "property": "point defect", "of": {"defect": "C on O's site"}, "method": {"name": "HSE06 supercell at one k-point, with the atoms held where r²SCAN left them after a search in PBEsol, and corrected for its size", "program": "VASP 6.6.1, with our DFT code for the band gap and the permittivities, and pydefect 0.10.1 for the correction"}, "notes": ["Charges from +2 to −2 were calculated, in a supercell of 56 atoms whose images lie 9.9 Å apart. There, at one mean-value k-point, away from Γ, VASP relaxed 15 defect structures with PBEsol, and then, with r²SCAN, the best at each charge that the defect held. A relaxation stops, often at its first step in the second functional, once it is predicted to gain under 4 meV more in the first or 8 meV in the second, and that gain is counted. One that runs out of steps may have up to 50 meV left. The size correction (after Kumagai and Oba) uses a static permittivity of 9.0 to 14.2 by axis.", "Only the nearest neighbours are listed, so longer bonds may be left out.", "The remaining notes are on the crystal's structure and ground state.", "r²SCAN puts Cu's and Ag's filled d levels too high, so such a compound's gap is typically 0.8 to 1.5 eV too narrow, and can close."], "caution": "Some of these results are doubtful; see the notes after them.", "structure": {"cell": {"a": 9.93, "c": 13.399}, "sites": [["Ag", "36f", 0.0025, 0.4945, 0.1232], ["B", "12c", 0, 0, 0.1252], ["O", "36f", 0.0093, 0.143, 0.1247]], "relaxed_in": "r²SCAN", "starting_structure": "a measured one from the Crystallography Open Database"}, "values": {"host_band_gap_eV": 2.21, "stable_charges": null, "transition_levels": [{"charges": "+1/0", "above_valence_band_eV": null, "below_conduction_band_eV": null}, {"charges": "0/-2", "above_valence_band_eV": null, "below_conduction_band_eV": null}]}, "ground_state": {"method": "r²SCAN", "program": "our DFT code", "energy_above_hull_meV_per_atom": 0, "magnetic_order": "none"}, "notes_on_the_results": {"notes": ["VASP then ran HSE06 on four of the defect's structures and on the perfect cell, with the atoms held. Those are the states that were stable in r²SCAN or might become so, and the hybrid hasn't tested any other charge. The valence-band top is the perfect cell's highest level, moved by r²SCAN's step from its k-point to the true top, and the gap of 2.2 eV is HSE06's by our DFT code.", "As the Fermi level rises through the gap, the defect's charge seems to go from +1 to 0, then −2. (+1/0) isn't settled, and came out 0.49 eV above the valence-band top and 1.72 eV below the conduction-band bottom. (0/−2) isn't settled: at a charge of −1, the search for a trapped hole found only one that has at most a quarter of its orbital on any one atom, and whose depth this method can't give. Such a carrier can still be a small polaron that one atom shares with its neighbours. By r²SCAN or r²SCAN+rVV10, with the self-interaction taken out, most that we examined had over two thirds of their orbital on seven atoms. Whatever that state's energy, the charges 0 and −2 cross 1.78 eV above the valence-band top and 0.43 eV below the conduction-band bottom. The charge of 0 may not be stable at all, since the state at a charge of −1 may lie lower.", "Counting from the valence-band top, the study from r²SCAN's energies, in the same gap, has (+2/+1) at 0.29 eV; (+1/0) at 0.82 eV; (0/−2) unsettled at 1.90 eV. Not all of that study's levels are settled.", "At a charge of −2, it has 1 B at 1.56 Å and 4 Ag at 2.07 to 2.36 Å, where O had 1 B at 1.38 Å and 2 Ag at 2.13 Å, and one Ag atom has moved 0.8 Å towards the defect's site. At a charge of 0, it has 1 B at 1.56 Å and 2 Ag at 2.07 Å, where O had 1 B at 1.38 Å and 2 Ag at 2.13 Å. At a charge of +1, with one unpaired electron and 59% of the atoms' spin on one C and two Ag, it has 1 B at 1.58 Å and 3 Ag at 2.08 to 2.32 Å, where O had 1 B at 1.38 Å and 2 Ag at 2.13 Å, and lies 0.3 Å off the site, and one Ag atom has moved 0.8 Å towards the defect's site.", "At a charge of +2, HSE06 leaves a force of 0.8 eV/Å, net of any in the perfect cell, on an atom of a localised state that misses being stable by 0.26 eV, so that state might gain up to some tenths of an eV by relaxing."], "on_the_method": {"known_error": "Only two deep acceptors' levels were checked, which were 0.06 and 0.13 eV deeper than measured."}}, "run_times": {"this_property": ["Our DFT code, r²SCAN single point (28 atoms, 32 k-points): 12 s on 4 vCPUs (AMD EPYC).", "Our DFT code, HSE06 single point with band energies (28 atoms, 50 k-points, bands at 2 k-points): 3.4 min on 16 vCPUs (AMD EPYC).", "Our DFT code, r²SCAN single point with band energies (28 atoms, 54 k-points, bands at 4 k-points): 17 s on 4 vCPUs (AMD EPYC).", "Our DFT code, r²SCAN DFPT Γ-point phonons, permittivity and Born charges with their ground state (28 atoms, 80 k-points, further k-points of its own for the field's response): 3.0 min on 16 vCPUs (AMD EPYC).", "pydefect, finite-size charge corrections, 25 runs: 2 to 5 s each on 4 vCPUs (AMD EPYC), summing to 68 s.", "Its runs, timed or not, include those on the perfect crystal, and the semilocal search for the defect's structures."]}}